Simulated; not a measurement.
{"formula": "TlSr2OsO6", "space_group": "P1", "property": "refractive index and optical absorption", "method": {"name": "r²SCAN by independent particles, moved to HSE06's gap, without excitons, local fields, phonons or spin–orbit coupling", "program": "dft", "known_error": "In our test on PbTe, whose gap spin–orbit coupling nearly closes, this method falsely made it a solar cell of 28% efficiency."}, "notes": ["Spin–orbit coupling, which is left out, may change the gap and this spectrum.", "The onsets share the error of HSE06's gap. In our one test on a magnet of a 4d or 5d metal HSE06's gap was about 2 eV wider than the measured one, and in 44 magnetic insulators of 3d metals it missed by 0.7 eV on average.", "Coordinates of k are in the reciprocal axes of the conventional cell.", "The remaining notes are on the crystal's structure and ground state.", "The ground state's two gaps alone don't show whether spin–orbit coupling has inverted the bands.", "The magnetic orders were compared without spin–orbit coupling, which is strong on Os, and can change which is lowest.", "r²SCAN can choose the wrong magnetic order, or give one to a crystal that really has none."], "caution": "Some of these results are doubtful; see the notes after them.", "structure": {"cell": {"a": 5.819, "b": 6.024, "c": 10.361, "alpha": 74.14, "beta": 89.49, "gamma": 62.23}, "sites": [["Tl", "1a", 0, 0, 0], ["Tl", "1a", 0.4726, 0.0559, 0.4208], ["Sr", "1a", 0.1177, 0.7036, 0.3837], ["Sr", "1a", 0.3385, 0.3051, 0.0439], ["Sr", "1a", 0.5529, 0.862, 0.7819], ["Sr", "1a", 0.8513, 0.2776, 0.6301], ["Os", "1a", 0.2003, 0.5723, 0.7077], ["Os", "1a", 0.6375, 0.6567, 0.1995], ["O", "1a", 0.0082, 0.8068, 0.816], ["O", "1a", 0.1363, 0.3035, 0.8119], ["O", "1a", 0.2304, 0.8599, 0.5873], ["O", "1a", 0.3311, 0.924, 0.2441], ["O", "1a", 0.3934, 0.3374, 0.5981], ["O", "1a", 0.4388, 0.4885, 0.2147], ["O", "1a", 0.4759, 0.8599, 0.0159], ["O", "1a", 0.5211, 0.4451, 0.816], ["O", "1a", 0.7595, 0.897, 0.1961], ["O", "1a", 0.8052, 0.4769, 0.3745], ["O", "1a", 0.8695, 0.7015, 0.5958], ["O", "1a", 0.901, 0.4538, 0.1248]], "relaxed_in": "r²SCAN", "starting_structure": "a calculated one from the Alexandria database"}, "values": {"refractive_index_at_long_wavelengths": 3.01, "electronic_permittivity": 9.05, "refractive_index_at_589_nm": 2.95, "refractive_index_at_589_nm_by_polarisation": {"at 42° from c": 2.65, "at 9° from a": 3.09, "at 44° from b": 3.14}, "birefringence_at_long_wavelengths": 0.412, "birefringence_at_589_nm": 0.497, "abbe_number": null, "onset_of_direct_absorption_at_1_per_μm_eV": 1.04, "onset_above_band_gap_eV": 0.1, "onset_of_direct_absorption_at_10_per_μm_eV": 1.1, "direct_absorption_at_589_nm_per_μm": 34, "efficiency_of_an_ideal_solar_cell_0.5_μm_thick_by_direct_absorption_percent": 27.5}, "ground_state": {"method": "r²SCAN", "program": "dft", "energy_above_hull_meV_per_atom": 66, "magnetic_order": "ferromagnetic", "kind_of_order_is_decided_in_this_method": false}, "notes_on_the_results": {"notes": ["Spin–orbit coupling takes much of r²SCAN's gap, so this spectrum, which lacks it, may be far from the real one.", "Every transition is moved up by 0.83 eV, which makes the least direct gap 1.04 eV, as in HSE06. The band gap in HSE06 is 0.94 eV, and without phonons nothing is absorbed between the two.", "The transition across r²SCAN's least direct gap, at a point near k = (0.07, 0.28, 0.55), is weak: its Kane energy 2|p|²/m is 0.07 eV, as a mean over polarisations. No transition at that point up to 3.0 eV higher has a mean Kane energy of 1 eV. But absorption is strong just above that gap, so the transition across the least direct gap doesn't describe the edge.", "The polarisations' onsets lie close together: their spread, from where one reaches 1 per μm to where all do, is 0.02 eV.", "Up to 8 eV, the mean ε₂, smoothed by 0.1 eV, has peaks of 8.8 at 1.2 eV, 9.1 at 2.1 eV, 6.3 at 4.2 eV and 3.7 at 5.5 eV.", "Light of 589 nm lies above the direct gap, so the index there is the real part of a complex one, which we haven't tested and which can change fast with the wavelength. The mean index doesn't rise from 656 nm to 486, where it is 3.59 and 1.73, so it has no Abbe number.", "Sunlight (AM1.5G) offers 51.5 mA/cm² above the band gap of 0.94 eV, of which a film 500 nm thick on a mirror, with no reflection at its front, absorbs 46.1 by direct transitions. With only the radiative loss of a perfect absorber with that gap, a film's efficiency would be 27.5%. That is as uncertain as the absorption near the edge.", "The shift exceeds the gap that it corrects, so the strength of the absorption near the edge is uncertain. Where that absorption is strong, the index is uncertain too, even at long wavelengths. In a magnet one shift for all transitions is crude, and those within an ion's own shell, which colour many such crystals, are missing. With Tl, spin–orbit coupling could lower the edge by anything from almost nothing to about 1.2 eV, and no value from this spectrum is corrected for that. If p, d or f levels of Tl and Os form a band edge, spin–orbit coupling mixes them, which can brighten a weak or forbidden transition, though not one that parity forbids.", "HSE06 can hold up moments and open a false gap in a compound of a 4d or 5d metal that is really a metal, as many ruthenates and molybdates are.", "The remaining notes are on the crystal's structure and ground state.", "The crystal's relaxation began in space group R3 with 10 atoms in the primitive cell, and didn't keep that symmetry.", "The magnetic order is undecided, since the lowest states are too close to rank with confidence.", "Without a U, the gap in r²SCAN of a compound with moments on an open d shell can be several times too narrow."]}, "run_times": {"this_property": ["HSE06 single point with band energies, 2 runs (20 atoms, 24 k-points, bands at 7 k-points, spin-polarised): 2.2 to 3.6 min each on 16 vCPUs (Intel Xeon).", "PBEsol+U single point, 5 runs (20 atoms, 12 k-points, spin-polarised): 17 to 43 s each on 4 vCPUs (Intel Xeon), summing to 2.0 min.", "PBEsol+U search for the lowest filling of the orbitals (20 atoms, 12 k-points, spin-polarised, light settings): 1.9 min on 4 vCPUs (Intel Xeon).", "r²SCAN single point with independent-particle optics (20 atoms, 140 k-points, 180 bands, k·p interpolation between the k-points, spin-polarised): 6.0 min on 16 vCPUs (Intel Xeon).", "r²SCAN single point with independent-particle optics (20 atoms, 140 k-points, 1 k-point for the optics, 54 empty bands, spin-polarised): 3.3 min on 16 vCPUs (Intel Xeon).", "Together these used 4.3 vCPU-hours."]}}